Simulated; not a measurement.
{"formula": "Cu3V4S8", "space_group": "Cm", "property": "Bader charges", "method": {"name": "r²SCAN, with Bader's analysis of the density", "program": "our DFT code", "known_error": "In our tests on over 100 crystals, our DFT code's and VASP's mean charges of an element differed by 0.01 e in the median, and by about 0.3 e at most, in perchlorates, where our DFT code's match a calculation with all the electrons."}, "notes": ["Sites are numbered by element in the order of the structure's list, and are given only where an element's atoms differ by 0.05 e or more.", "A Bader charge is not an oxidation state: in a salt it's usually smaller, and in an alloy it also counts how the atoms share the space.", "Our own script averages the atoms' charges, and gives any maximum of the density on a bond between two like atoms of a non-metal or metalloid to those atoms.", "Electrons between the atoms, as in an electride, count as an atom's unless the density has a maximum there.", "The remaining notes are on the crystal's structure and ground state.", "Without a U, r²SCAN can turn an insulating sulfide or selenide with moments into a metal, as r²SCAN did GaV₄S₈ in our tests, though most such metals had no gap in HSE06 either.", "r²SCAN can give a metal moments that are too large, or that the real one lacks, and can choose the wrong order."], "caution": "The crystal's structure or ground state is in some doubt; see the notes after the results.", "structure": {"cell": {"a": 12.193, "b": 6.906, "c": 7.264, "beta": 123.8}, "sites": [["Cu", "2a", 0, 0, 0], ["Cu", "4b", 0.2412, 0.2444, 0.0008], ["V", "2a", 0.3554, 0, 0.5824], ["V", "2a", 0.8371, 0, 0.5677], ["V", "4b", 0.1092, 0.2765, 0.561], ["S", "2a", 0.0912, 0, 0.7892], ["S", "2a", 0.1183, 0, 0.3636], ["S", "2a", 0.6056, 0, 0.3193], ["S", "2a", 0.5984, 0, 0.8072], ["S", "4b", 0.3479, 0.2494, 0.8139], ["S", "4b", 0.3691, 0.2474, 0.365]], "relaxed_in": "r²SCAN", "starting_structure": "a measured one from the Crystallography Open Database"}, "values": {"mean_charges_e": {"Cu": 0.57, "V": 1.51, "S": -0.97}, "charges_of_unlike_sites_e": {"S1": -0.98, "S2": -0.97, "S3": -0.93, "S4": -0.98, "S5": -0.98, "S6": -0.97}, "mean_basin_volumes_Å3": {"Cu": 13.3, "V": 9.5, "S": 22.0}}, "ground_state": {"method": "r²SCAN", "program": "our DFT code", "energy_above_hull_meV_per_atom": 73, "magnetic_order": "ferromagnetic", "kind_of_order_is_decided_in_this_method": false}, "notes_on_the_results": {"notes": ["The remaining notes are on the crystal's structure and ground state.", "Its volume ends 6% larger than in the measured structure from which it began, which is beyond the usual error.", "The magnetic order is undecided, since the lowest states are too close to rank with confidence."]}, "run_times": {"this_property": ["Our DFT code, r²SCAN single point with Bader charges (15 atoms, 384 k-points, spin-polarised): 2.3 min on 16 vCPUs (AMD EPYC)."]}}